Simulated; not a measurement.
{"material": "amorphous SiO₂/largely crystalline HfO₂ with an oxide layer of 75% Pa and 25% In", "family": "dipole layers between amorphous silica and largely crystalline hafnia", "design": {"dopant": "In", "codopant": "Pa", "share": 75}, "added_cations_1e14_per_cm2": {"In": 1.81, "Pa": 5.44}, "method": "Learned potentials made this structure. NEP89 quenched the two films, and PET-MAD relaxed them, and then, with every mass set to 25 u, melted the middle of the stack at 5000 K, held it at 3200 K for 4.5 ps, cooled it to 1400 K in 9 ps and then to 100 K, and relaxed it. r²SCAN at 500 eV (PAW, Γ point, dipole correction) then relaxed it for up to 12 steps, towards 0.12 eV/Å. Atoms tagged 0 stayed where the potentials put them, and those tagged 2 moved as one body. The undoped stacks' and crystalline oxides' values were calculated beforehand in the DFT code, with the same PAW files. A threshold shift is the vacuum step of a blank, which is the same stack with a layer of HfO₂, less this stack's.", "check_against_measurements": "This method missed its check: for six elements, differences between mean shifts were 0.32 V off, where 0.25 was allowed and predicting no change gives 0.44. That supports a large change's direction, and not its size. The other quantities are unchecked. No measured shift was compared for In. No measured shift was compared for Pa.", "limits": "There is no silicon channel, gate metal or fixed charge, and the layer was put at the interface by hand. The potentials have no explicit long-range electrostatics. PET-MAD's energies favour large dipoles more than r²SCAN's do, so it probably exaggerates differences between layers. The slab's free faces can set its gap. The melt's height is fixed by an assumed volume for each oxide, which the added thickness mostly repeats.", "note": "This is one small glass. Its step scatters from glass to glass by 0.6 to 1.2 V, depending on the layer, so only the mean of many is a prediction. A state's shares are as the DFT code divides it among the atoms, and another division would give other shares.", "zero_of_the_shifts": "The blank only adds HfO₂ to HfO₂, which should shift nothing, yet its vacuum step lies 0.26 ± 0.05 V from that of the stack with no layer, for an unknown cause. So the zero of these shifts is unsure by about that much, and those from the blank were mostly more negative than the measured ones. This layer's mean shift is negative from the blank and positive from the stack with no layer, so the calculation doesn't show which way it moves a threshold.", "threshold_shift_of_all_cells_V": {"mean": -0.176, "standard_error": 0.06, "cells": 127, "mean_from_the_stack_with_no_layer": 0.085}, "r2SCAN": {"vacuum_step_hafnia_less_silica_eV": -0.85, "slab_gap_eV": 3.098, "highest_filled_state_shares": {"Si": 0.0, "O": 0.95, "Hf": 0.05, "Pa": 0.0, "In": 0.0}, "lowest_empty_state_shares": {"Si": 0.0, "O": 0.11, "Hf": 0.01, "Pa": 0.89, "In": 0.0}, "threshold_shift_V": -1.002, "largest_force_left_eV_per_angstrom": 0.11, "dopants": {"In": {"effective_coordination_number": 4.62, "oxygen_bond_angstrom": 2.097, "share_of_its_oxygens_on_Si": 0.12, "share_of_its_oxygens_on_Hf": 0.62}, "Pa": {"effective_coordination_number": 5.68, "oxygen_bond_angstrom": 2.189, "share_of_its_oxygens_on_Si": 0.21, "share_of_its_oxygens_on_Hf": 0.72}}, "Si_O_Si_bridges": 42, "oxygens_on_one_Si": 12, "O_O_bonds": 0}, "structure_from_the_learned_potentials": {"cell_angstrom": [10.5, 10.5, 30.0], "elements": "Si Si Si O O O O O Si O O O O O O O O O Si O Si O O O Si O O O O O Si O Si O O Si Si O Si Si Si O O O Si O O O Si O O Si O Si Si O O O O O O O O Si O O O Si Si O Si Si Hf O O Hf Hf O Hf O O O O O O Hf O Hf O Hf Hf O O Hf Hf O O O O Hf O O Hf O O O O Hf Hf Hf O Hf O O O O O Hf O O O O O Hf O Hf Hf O Hf O O O Hf O Hf O O O O O Hf O O O O O O O Pa O O In Pa O In O O O Pa O Pa O O O O Pa Pa O O O", "tags": "10100011001001011011010010101011010110001111011001101101000110010101100012212221222112122222121212221112112111221111212111212122111122222121112111111111111111111111111111", "positions_angstrom": [[4.888, 7.981, 11.673], [5.356, 6.507, 6.1], [5.524, 1.609, 9.424], [4.18, 5.397, 5.939], [1.628, 4.806, 5.867], [1.114, 8.47, 8.034], [4.861, 2.47, 10.6], [6.096, 6.503, 14.97], [8.049, 5.33, 6.312], [6.78, 2.412, 8.764], [9.385, 1.142, 13.247], [6.089, 2.103, 6.248], [2.906, 4.525, 8.163], [3.426, 3.08, 12.656], [0.042, 10.028, 6.235], [8.254, 10.432, 11.324], [4.99, 6.629, 12.577], [6.75, 5.894, 5.506], [2.824, 5.586, 9.419], [5.959, 9.092, 12.205], [1.043, 8.726, 6.442], [5.358, 7.806, 10.116], [2.514, 9.02, 5.882], [9.442, 9.755, 8.568], [0.76, 2.026, 9.65], [4.476, 9.098, 7.786], [1.463, 9.88, 12.956], [7.927, 3.803, 6.82], [0.8, 7.482, 12.289], [8.487, 1.21, 7.017], [9.428, 4.048, 10.732], [2.286, 2.317, 10.191], [0.017, 8.71, 9.192], [8.803, 7.315, 14.218], [3.513, 2.834, 6.226], [3.465, 3.16, 11.026], [9.167, 1.26, 11.669], [0.571, 7.324, 5.781], [4.574, 1.642, 6.599], [4.758, 7.742, 8.62], [2.03, 8.394, 16.261], [0.009, 1.122, 10.771], [5.966, 0.227, 10.135], [6.495, 1.176, 12.625], [0.358, 5.767, 6.22], [0.069, 3.477, 9.738], [0.966, 9.186, 10.426], [5.62, 6.753, 7.682], [9.351, 6.058, 8.746], [1.21, 8.568, 17.657], [8.616, 5.026, 9.755], [4.083, 9.208, 6.205], [1.508, 5.918, 10.354], [0.945, 5.877, 11.912], [9.804, 0.37, 7.439], [9.682, 7.392, 9.588], [4.896, 7.964, 5.481], [0.142, 5.61, 7.841], [4.504, 1.344, 8.204], [4.005, 5.27, 14.881], [0.314, 10.49, 15.37], [0.369, 1.413, 8.144], [4.37, 0.25, 5.781], [5.275, 5.642, 13.853], [9.456, 5.36, 5.485], [3.309, 8.437, 11.657], [3.315, 7.041, 8.786], [1.726, 8.772, 11.796], [6.628, 10.442, 11.594], [8.207, 6.273, 7.632], [3.06, 4.377, 6.54], [7.349, 2.369, 7.228], [6.587, 7.708, 19.237], [9.877, 5.183, 24.463], [6.38, 7.99, 24.518], [8.102, 0.058, 20.275], [1.13, 9.141, 24.088], [9.879, 10.433, 24.464], [8.128, 3.89, 24.092], [1.013, 7.864, 15.119], [1.129, 7.671, 22.697], [1.127, 5.147, 22.505], [2.878, 5.183, 24.459], [7.515, 0.885, 18.432], [8.984, 8.429, 17.056], [2.879, 1.307, 22.989], [4.171, 4.326, 17.696], [8.131, 9.14, 24.092], [6.376, 2.74, 24.519], [6.378, 1.304, 22.994], [1.128, 3.891, 24.087], [8.126, 2.419, 22.706], [6.458, 1.226, 20.917], [2.88, 6.557, 22.989], [8.044, 5.032, 20.288], [4.637, 10.396, 22.506], [9.865, 5.881, 20.808], [2.88, 7.993, 24.514], [4.634, 5.147, 22.507], [4.629, 3.891, 24.089], [3.055, 3.926, 20.164], [2.875, 6.446, 20.856], [1.122, 0.071, 20.191], [8.129, 7.67, 22.703], [9.5, 2.188, 16.587], [8.977, 4.471, 15.266], [8.128, 5.144, 22.509], [4.868, 6.114, 16.786], [1.255, 5.038, 20.39], [2.264, 0.623, 14.5], [4.631, 7.671, 22.701], [9.876, 1.305, 22.992], [6.302, 7.524, 17.256], [9.918, 10.263, 18.8], [0.916, 8.58, 20.12], [6.42, 6.373, 20.856], [8.128, 10.395, 22.509], [2.649, 7.735, 19.068], [6.378, 5.181, 24.466], [1.162, 6.318, 18.912], [6.38, 2.147, 15.985], [1.145, 2.38, 14.129], [1.127, 10.396, 22.505], [10.004, 7.725, 18.748], [9.882, 7.992, 24.515], [4.636, 0.383, 20.283], [4.632, 9.141, 24.09], [1.126, 2.42, 22.698], [2.335, 3.963, 14.542], [4.607, 6.67, 18.962], [9.875, 0.97, 20.914], [8.464, 3.698, 18.818], [6.38, 6.554, 22.993], [4.629, 2.421, 22.7], [9.878, 6.556, 22.991], [6.379, 10.431, 24.468], [2.88, 10.433, 24.458], [1.771, 5.221, 13.101], [2.877, 2.743, 24.513], [6.048, 9.47, 19.894], [4.585, 5.157, 20.377], [2.806, 1.131, 20.912], [9.879, 2.742, 24.516], [3.417, 2.316, 15.401], [3.33, 9.5, 19.565], [2.796, 9.734, 15.797], [1.538, 3.988, 16.395], [1.717, 1.134, 18.421], [9.914, 8.991, 14.162], [9.904, 6.119, 17.131], [3.188, 7.356, 16.882], [10.109, 4.058, 17.408], [5.242, 2.172, 14.002], [4.084, 0.514, 13.665], [9.622, 2.687, 14.536], [8.41, 8.586, 19.911], [10.06, 5.002, 11.885], [0.78, 3.611, 19.086], [6.518, 2.864, 17.947], [8.613, 2.796, 11.372], [8.124, 6.322, 16.062], [4.644, 1.706, 18.679], [6.576, 4.853, 16.997], [3.644, 4.714, 10.534], [5.95, 4.213, 13.517], [2.726, 2.802, 18.065], [9.057, 0.124, 16.926], [6.167, 3.985, 19.908], [8.144, 6.39, 18.855], [8.247, 10.002, 15.085]]}, "structure_after_r2SCAN": {"cell_angstrom": [10.5, 10.5, 30.0], "elements": "Si Si Si O O O O O Si O O O O O O O O O Si O Si O O O Si O O O O O Si O Si O O Si Si O Si Si Si O O O Si O O O Si O O Si O Si Si O O O O O O O O Si O O O Si Si O Si Si Hf O O Hf Hf O Hf O O O O O O Hf O Hf O Hf Hf O O Hf Hf O O O O Hf O O Hf O O O O Hf Hf Hf O Hf O O O O O Hf O O O O O Hf O Hf Hf O Hf O O O Hf O Hf O O O O O Hf O O O O O O O Pa O O In Pa O In O O O Pa O Pa O O O O Pa Pa O O O", "tags": "10100011001001011011010010101011010110001111011001101101000110010101100012212221222112122222121212221112112111221111212111212122111122222121112111111111111111111111111111", "positions_angstrom": [[4.92, 7.993, 11.622], [5.356, 6.507, 6.1], [5.529, 1.604, 9.423], [4.18, 5.397, 5.939], [1.628, 4.806, 5.867], [1.114, 8.47, 8.034], [4.871, 2.458, 10.608], [6.2, 6.454, 14.758], [8.049, 5.33, 6.312], [6.78, 2.412, 8.764], [9.462, 1.123, 13.164], [6.089, 2.103, 6.248], [2.906, 4.525, 8.163], [3.414, 3.164, 12.606], [0.042, 10.028, 6.235], [8.283, 10.402, 11.263], [4.989, 6.611, 12.453], [6.75, 5.894, 5.506], [2.834, 5.588, 9.404], [5.986, 9.087, 12.186], [1.043, 8.726, 6.442], [5.408, 7.83, 10.078], [2.514, 9.02, 5.882], [9.442, 9.755, 8.568], [0.782, 2.039, 9.623], [4.476, 9.098, 7.786], [1.496, 9.926, 12.838], [7.927, 3.803, 6.82], [0.802, 7.528, 12.177], [8.487, 1.21, 7.017], [9.45, 4.048, 10.712], [2.306, 2.337, 10.158], [0.017, 8.71, 9.192], [8.887, 7.362, 14.051], [3.513, 2.834, 6.226], [3.478, 3.186, 10.983], [9.184, 1.241, 11.603], [0.571, 7.324, 5.781], [4.574, 1.642, 6.599], [4.758, 7.742, 8.62], [2.141, 8.391, 16.009], [0.028, 1.119, 10.719], [5.981, 0.223, 10.125], [6.58, 1.151, 12.619], [0.358, 5.767, 6.22], [0.087, 3.487, 9.714], [1.002, 9.232, 10.364], [5.62, 6.753, 7.682], [9.351, 6.058, 8.746], [1.342, 8.597, 17.414], [8.624, 5.028, 9.757], [4.083, 9.208, 6.205], [1.508, 5.9, 10.318], [0.952, 5.91, 11.871], [9.804, 0.37, 7.439], [9.689, 7.391, 9.595], [4.896, 7.964, 5.481], [0.142, 5.61, 7.841], [4.504, 1.344, 8.204], [4.135, 5.168, 14.72], [0.394, 10.48, 15.25], [0.369, 1.413, 8.144], [4.37, 0.25, 5.781], [5.367, 5.593, 13.665], [9.456, 5.36, 5.485], [3.346, 8.454, 11.586], [3.315, 7.041, 8.786], [1.774, 8.799, 11.712], [6.663, 10.43, 11.574], [8.207, 6.273, 7.632], [3.06, 4.377, 6.54], [7.349, 2.369, 7.228], [6.673, 7.778, 18.96], [9.972, 5.265, 24.176], [6.475, 8.072, 24.232], [8.203, 0.104, 20.021], [1.225, 9.223, 23.8], [9.974, 10.515, 24.177], [8.222, 3.972, 23.805], [1.092, 7.896, 14.884], [1.224, 7.753, 22.41], [1.222, 5.229, 22.218], [2.972, 5.265, 24.172], [7.675, 0.975, 18.171], [9.116, 8.435, 16.802], [2.974, 1.389, 22.702], [4.347, 4.321, 17.566], [8.226, 9.222, 23.805], [6.47, 2.822, 24.232], [6.473, 1.386, 22.707], [1.223, 3.973, 23.8], [8.221, 2.502, 22.418], [6.558, 1.292, 20.63], [2.974, 6.639, 22.702], [8.128, 5.111, 20.028], [4.732, 10.478, 22.219], [9.958, 6.003, 20.488], [2.974, 8.075, 24.227], [4.729, 5.229, 22.22], [4.724, 3.973, 23.802], [3.14, 3.987, 19.936], [2.986, 6.506, 20.581], [1.226, 0.089, 19.92], [8.224, 7.752, 22.416], [9.486, 2.267, 16.334], [9.014, 4.595, 15.025], [8.223, 5.226, 22.222], [4.974, 6.095, 16.57], [1.344, 5.105, 20.138], [2.29, 0.678, 14.373], [4.726, 7.753, 22.414], [9.971, 1.387, 22.705], [6.401, 7.551, 16.976], [10.025, 10.235, 18.575], [1.024, 8.592, 19.869], [6.498, 6.459, 20.576], [8.223, 10.477, 22.222], [2.758, 7.78, 18.811], [6.473, 5.263, 24.179], [1.313, 6.336, 18.637], [6.357, 2.228, 15.768], [1.14, 2.46, 13.991], [1.222, 10.478, 22.218], [10.117, 7.733, 18.509], [9.977, 8.074, 24.228], [4.729, 0.431, 20.035], [4.727, 9.223, 23.803], [1.221, 2.502, 22.411], [2.362, 4.0, 14.436], [4.712, 6.733, 18.686], [9.973, 1.04, 20.624], [8.55, 3.735, 18.624], [6.475, 6.636, 22.706], [4.724, 2.504, 22.413], [9.973, 6.638, 22.704], [6.474, 10.513, 24.181], [2.975, 10.516, 24.171], [1.807, 5.327, 13.07], [2.972, 2.825, 24.226], [6.144, 9.552, 19.572], [4.682, 5.216, 20.092], [2.895, 1.243, 20.602], [9.974, 2.824, 24.229], [3.43, 2.301, 15.264], [3.398, 9.543, 19.371], [2.928, 9.718, 15.536], [1.638, 4.028, 16.3], [1.777, 1.145, 18.14], [9.986, 9.033, 13.956], [10.01, 6.117, 16.962], [3.292, 7.341, 16.601], [10.192, 4.067, 17.227], [5.244, 2.211, 13.867], [4.042, 0.639, 13.386], [9.602, 2.795, 14.305], [8.485, 8.63, 19.64], [10.092, 4.991, 11.874], [0.864, 3.614, 18.912], [6.598, 2.923, 17.752], [8.637, 2.788, 11.34], [8.221, 6.404, 15.901], [4.752, 1.746, 18.436], [6.716, 4.878, 16.8], [3.683, 4.732, 10.498], [6.009, 4.185, 13.229], [2.811, 2.833, 17.962], [9.192, 0.17, 16.737], [6.274, 4.054, 19.686], [8.197, 6.435, 18.56], [8.379, 10.017, 14.917]]}, "run_times": ["melt and quench of 2 cells with the learned potential PET-MAD, 64 runs (170 atoms): 4,447 to 6,312 s each on 4 vCPUs (AMD EPYC).", "r²SCAN relaxation, 128 runs (170 atoms): 335 to 3,341 s each on 16 vCPUs (AMD EPYC, Intel Xeon).", "HSE06 single point, 4 runs (170 atoms): 583 to 734 s each on 16 vCPUs (AMD EPYC)."]}